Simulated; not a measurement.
{"series": "elimination from an adsorbed fragment, as the site changes (reaction: SiH₂Cl* + H* → SiH₂* + HCl(g); crystal: 4H-SiC; face: (000-1) with bilayer steps; cover of the other sites: H)", "what_changes": "the site", "about": "These values are gathered from the members' own records, and the series may have further members that aren't given here. A pair of members is compared in the methods that have both. The methods disagree on it if two put it in opposite orders, each by more than any stated margin, and it's otherwise too close to tell if one is within that margin. Signs are counted likewise. A percentage is null where the mean size is within the margin. Agreement between methods doesn't show that they're right.", "quantities": [{"quantity": "the barrier from the lowest earlier minimum on the surface to the saddle, in eV", "methods_and_checks": ["Plane-wave PAW DFT on slabs in the DFT code, with no zero-point terms. A learned potential proposed the structures, r²SCAN+rVV10 converged them, and any other method is a single point on those. This sort of step hasn't been checked against measurements. Where 17 of our saddles' energies from the gas were set against experiments, mostly for small molecules on silicon and metals, r²SCAN+rVV10 was off by 0.38 eV on average (70% of their mean size), and too low in 16. On the same structures the error was 0.30 eV (55%) in rev-vdW-DF2, 0.28 eV (51%) in RPBE. RPBE has no dispersion term, so can put a state that dispersion binds, as it does a large adsorbed molecule, far too high. The methods' agreement is therefore also counted without it. A value “on a cluster” is a hybrid's on the slab, corrected to the named method on a cluster that is cut from it, and so isn't independent of that hybrid's."], "members": [{"member": "at an atom of a step's edge and a top atom bonded to it (Si–SiH₂Cl and C–H)", "r²SCAN+rVV10": 2.85, "CCSD(T) on a cluster": 3.09, "HSE06-D3(BJ)": 2.88, "rev-vdW-DF2": 2.75, "RPBE": 2.77, "ωB97M-V": 3.01}, {"member": "at an atom of a step's edge and the lower terrace's nearest (Si–SiH₂Cl and C–H)", "r²SCAN+rVV10": 3.02, "CCSD(T) on a cluster": 3.22, "HSE06-D3(BJ)": 2.93, "rev-vdW-DF2": 2.85, "RPBE": 3.24, "ωB97M-V": 3.18}, {"member": "at two neighbouring atoms of a step's edge (Si–SiH₂Cl and Si–H)", "r²SCAN+rVV10": 2.59, "CCSD(T) on a cluster": 2.96, "HSE06-D3(BJ)": 2.61, "rev-vdW-DF2": 2.42, "RPBE": 2.48, "ωB97M-V": 2.94}], "agreement": {"margin": 0.03, "all methods but CCSD(T) on a cluster and RPBE": {"on_each_member's_sign": {"agree": 3, "disagree": 0}, "on_each_pair's_order": {"agree": 3, "disagree": 0}}, "all methods": {"on_each_member's_sign": {"agree": 3, "disagree": 0}, "on_each_pair's_order": {"agree": 3, "disagree": 0}}, "HSE06-D3(BJ) against r²SCAN+rVV10": {"on_each_member's_sign": {"agree": 3, "disagree": 0}, "on_each_pair's_order": {"agree": 3, "disagree": 0}, "mean_difference": -0.0133, "mean_absolute_difference_as_percent_of_the_mean_size": 1.7, "mean_absolute_difference_in_changes_between_members_as_percent_of_their_mean_size": 27.9}, "rev-vdW-DF2 against r²SCAN+rVV10": {"on_each_member's_sign": {"agree": 3, "disagree": 0}, "on_each_pair's_order": {"agree": 3, "disagree": 0}, "mean_difference": -0.147, "mean_absolute_difference_as_percent_of_the_mean_size": 5.2, "mean_absolute_difference_in_changes_between_members_as_percent_of_their_mean_size": 16.3}, "ωB97M-V against r²SCAN+rVV10": {"on_each_member's_sign": {"agree": 3, "disagree": 0}, "on_each_pair's_order": {"agree": 3, "disagree": 0}, "mean_difference": 0.223, "mean_absolute_difference_as_percent_of_the_mean_size": 7.9, "mean_absolute_difference_in_changes_between_members_as_percent_of_their_mean_size": 44.2}, "CCSD(T) on a cluster against r²SCAN+rVV10": {"on_each_member's_sign": {"agree": 3, "disagree": 0}, "on_each_pair's_order": {"agree": 3, "disagree": 0}, "mean_difference": 0.27, "mean_absolute_difference_as_percent_of_the_mean_size": 9.6, "mean_absolute_difference_in_changes_between_members_as_percent_of_their_mean_size": 39.5}, "RPBE against r²SCAN+rVV10": {"on_each_member's_sign": {"agree": 3, "disagree": 0}, "on_each_pair's_order": {"agree": 3, "disagree": 0}, "mean_difference": 0.01, "mean_absolute_difference_as_percent_of_the_mean_size": 4.8, "mean_absolute_difference_in_changes_between_members_as_percent_of_their_mean_size": 76.7}}}, {"quantity": "the largest rise on the whole way from the reactants to the products, any desorption included, in eV", "methods_and_checks": ["Plane-wave PAW DFT on slabs in the DFT code, with no zero-point terms. A learned potential proposed the structures, r²SCAN+rVV10 converged them, and any other method is a single point on those. This sort of step hasn't been checked against measurements. Where 17 of our saddles' energies from the gas were set against experiments, mostly for small molecules on silicon and metals, r²SCAN+rVV10 was off by 0.38 eV on average (70% of their mean size), and too low in 16. On the same structures the error was 0.30 eV (55%) in rev-vdW-DF2, 0.28 eV (51%) in RPBE. RPBE has no dispersion term, so can put a state that dispersion binds, as it does a large adsorbed molecule, far too high. The methods' agreement is therefore also counted without it. A value “on a cluster” is a hybrid's on the slab, corrected to the named method on a cluster that is cut from it, and so isn't independent of that hybrid's."], "members": [{"member": "at an atom of a step's edge and a top atom bonded to it (Si–SiH₂Cl and C–H)", "r²SCAN+rVV10": 3.01, "CCSD(T) on a cluster": 3.09, "HSE06-D3(BJ)": 3.08, "rev-vdW-DF2": 2.9, "RPBE": 2.77, "ωB97M-V": 3.08}, {"member": "at an atom of a step's edge and the lower terrace's nearest (Si–SiH₂Cl and C–H)", "r²SCAN+rVV10": 3.02, "CCSD(T) on a cluster": 3.22, "HSE06-D3(BJ)": 2.93, "rev-vdW-DF2": 2.85, "RPBE": 3.24, "ωB97M-V": 3.18}, {"member": "at two neighbouring atoms of a step's edge (Si–SiH₂Cl and Si–H)", "r²SCAN+rVV10": 2.59, "CCSD(T) on a cluster": 2.96, "HSE06-D3(BJ)": 2.61, "rev-vdW-DF2": 2.42, "RPBE": 2.48, "ωB97M-V": 2.94}], "agreement": {"margin": 0.03, "all methods but CCSD(T) on a cluster and RPBE": {"on_each_member's_sign": {"agree": 3, "disagree": 0}, "on_each_pair's_order": {"agree": 2, "disagree": 1}}, "all methods": {"on_each_member's_sign": {"agree": 3, "disagree": 0}, "on_each_pair's_order": {"agree": 2, "disagree": 1}}, "HSE06-D3(BJ) against r²SCAN+rVV10": {"on_each_member's_sign": {"agree": 3, "disagree": 0}, "on_each_pair's_order": {"agree": 2, "disagree": 0, "too_close_to_tell": 1}, "mean_difference": 0.0, "mean_absolute_difference_as_percent_of_the_mean_size": 2.1, "mean_absolute_difference_in_changes_between_members_as_percent_of_their_mean_size": 37.2}, "rev-vdW-DF2 against r²SCAN+rVV10": {"on_each_member's_sign": {"agree": 3, "disagree": 0}, "on_each_pair's_order": {"agree": 2, "disagree": 0, "too_close_to_tell": 1}, "mean_difference": -0.15, "mean_absolute_difference_as_percent_of_the_mean_size": 5.2, "mean_absolute_difference_in_changes_between_members_as_percent_of_their_mean_size": 14.0}, "ωB97M-V against r²SCAN+rVV10": {"on_each_member's_sign": {"agree": 3, "disagree": 0}, "on_each_pair's_order": {"agree": 2, "disagree": 0, "too_close_to_tell": 1}, "mean_difference": 0.193, "mean_absolute_difference_as_percent_of_the_mean_size": 6.7, "mean_absolute_difference_in_changes_between_members_as_percent_of_their_mean_size": 65.1}, "CCSD(T) on a cluster against r²SCAN+rVV10": {"on_each_member's_sign": {"agree": 3, "disagree": 0}, "on_each_pair's_order": {"agree": 2, "disagree": 0, "too_close_to_tell": 1}, "mean_difference": 0.217, "mean_absolute_difference_as_percent_of_the_mean_size": 7.5, "mean_absolute_difference_in_changes_between_members_as_percent_of_their_mean_size": 67.4}, "RPBE against r²SCAN+rVV10": {"on_each_member's_sign": {"agree": 3, "disagree": 0}, "on_each_pair's_order": {"agree": 2, "disagree": 0, "too_close_to_tell": 1}, "mean_difference": -0.0433, "mean_absolute_difference_as_percent_of_the_mean_size": 6.6, "mean_absolute_difference_in_changes_between_members_as_percent_of_their_mean_size": 107.0}}}, {"quantity": "the reaction energy, in eV", "methods_and_checks": ["Plane-wave PAW DFT on slabs in the DFT code, with no zero-point terms. A learned potential proposed the structures, r²SCAN+rVV10 converged them, and any other method is a single point on those. This sort of step hasn't been checked against measurements. Where 17 of our saddles' energies from the gas were set against experiments, mostly for small molecules on silicon and metals, r²SCAN+rVV10 was off by 0.38 eV on average (70% of their mean size), and too low in 16. On the same structures the error was 0.30 eV (55%) in rev-vdW-DF2, 0.28 eV (51%) in RPBE. RPBE has no dispersion term, so can put a state that dispersion binds, as it does a large adsorbed molecule, far too high. The methods' agreement is therefore also counted without it. A value “on a cluster” is a hybrid's on the slab, corrected to the named method on a cluster that is cut from it, and so isn't independent of that hybrid's."], "members": [{"member": "at an atom of a step's edge and a top atom bonded to it (Si–SiH₂Cl and C–H)", "r²SCAN+rVV10": 3.01, "CCSD(T) on a cluster": 3.06, "HSE06-D3(BJ)": 3.08, "rev-vdW-DF2": 2.9, "RPBE": 2.53, "ωB97M-V": 3.08}, {"member": "at an atom of a step's edge and the lower terrace's nearest (Si–SiH₂Cl and C–H)", "r²SCAN+rVV10": 1.8, "CCSD(T) on a cluster": 1.74, "HSE06-D3(BJ)": 1.73, "rev-vdW-DF2": 1.66, "RPBE": 1.46, "ωB97M-V": 1.78}, {"member": "at two neighbouring atoms of a step's edge (Si–SiH₂Cl and Si–H)", "r²SCAN+rVV10": 2.43, "CCSD(T) on a cluster": 2.48, "HSE06-D3(BJ)": 2.4, "rev-vdW-DF2": 2.26, "RPBE": 1.88, "ωB97M-V": 2.55}], "agreement": {"margin": 0.03, "all methods but CCSD(T) on a cluster and RPBE": {"on_each_member's_sign": {"agree": 3, "disagree": 0}, "on_each_pair's_order": {"agree": 3, "disagree": 0}}, "all methods": {"on_each_member's_sign": {"agree": 3, "disagree": 0}, "on_each_pair's_order": {"agree": 3, "disagree": 0}}, "HSE06-D3(BJ) against r²SCAN+rVV10": {"on_each_member's_sign": {"agree": 3, "disagree": 0}, "on_each_pair's_order": {"agree": 3, "disagree": 0}, "mean_difference": -0.01, "mean_absolute_difference_as_percent_of_the_mean_size": 2.3, "mean_absolute_difference_in_changes_between_members_as_percent_of_their_mean_size": 11.6}, "rev-vdW-DF2 against r²SCAN+rVV10": {"on_each_member's_sign": {"agree": 3, "disagree": 0}, "on_each_pair's_order": {"agree": 3, "disagree": 0}, "mean_difference": -0.14, "mean_absolute_difference_as_percent_of_the_mean_size": 5.8, "mean_absolute_difference_in_changes_between_members_as_percent_of_their_mean_size": 5.0}, "ωB97M-V against r²SCAN+rVV10": {"on_each_member's_sign": {"agree": 3, "disagree": 0}, "on_each_pair's_order": {"agree": 3, "disagree": 0}, "mean_difference": 0.0567, "mean_absolute_difference_as_percent_of_the_mean_size": 2.9, "mean_absolute_difference_in_changes_between_members_as_percent_of_their_mean_size": 11.6}, "CCSD(T) on a cluster against r²SCAN+rVV10": {"on_each_member's_sign": {"agree": 3, "disagree": 0}, "on_each_pair's_order": {"agree": 3, "disagree": 0}, "mean_difference": 0.0133, "mean_absolute_difference_as_percent_of_the_mean_size": 2.2, "mean_absolute_difference_in_changes_between_members_as_percent_of_their_mean_size": 9.1}, "RPBE against r²SCAN+rVV10": {"on_each_member's_sign": {"agree": 3, "disagree": 0}, "on_each_pair's_order": {"agree": 3, "disagree": 0}, "mean_difference": -0.457, "mean_absolute_difference_as_percent_of_the_mean_size": 18.9, "mean_absolute_difference_in_changes_between_members_as_percent_of_their_mean_size": 17.4}}}]}